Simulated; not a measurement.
{"formula": "La3Rh7Ir2", "space_group": "R-3m", "property": "Mössbauer parameters", "of": {"nucleus": "193Ir"}, "method": {"name": "r²SCAN", "program": "dft", "known_error": "These runs use's own PAW data, which differ from the ground state's."}, "notes": ["Spin–orbit coupling is left out, which can move the gradients at and beside Ir. In our tests it moved some heavy elements' by next to nothing, and Bi's in Bi₂Se₃ by over half."], "values": {"sites": {"Ir": {"isomer_shift_mm_per_s": 0.77, "quadrupole_splitting_mm_per_s": -1.16, "Vzz_1e21_V_per_m2": -7.51, "asymmetry": 0, "Vzz_axis": "along c"}}}, "structure": {"cell": {"a": 5.343, "c": 26.545}, "sites": [["La", "3a", 0, 0, 0], ["La", "6c", 0, 0, 0.1383], ["Rh", "3b", 0, 0, 0.5], ["Rh", "18h", 0.165, 0.835, 0.4136], ["Ir", "6c", 0, 0, 0.3319]], "relaxed_in": "r²SCAN", "starting_structure": "a calculated one from the Alexandria database"}, "ground_state": {"method": "r²SCAN", "program": "dft", "energy_above_hull_meV_per_atom": 50, "magnetic_order": "none"}, "notes_on_the_results": {"notes": ["The parameters are for atoms at rest. Velocities are for the γ ray of 73 keV. The splitting has the sign of eQVzz, for the ground level's tabulated quadrupole moment Q of +751 mb (Stone, IAEA, INDC(NDS)-0833, 2021).", "By Löwdin's projections in the DFT code, Ir's d orbitals hold 7.94 electrons, and dxy + dx²−y² − (dxz + dyz)/2 − dz² is +0.35, with z along the axis of Vzz. These counts move charge from anions to cations, so they compare only between sites with like neighbours, and to about 0.03 electron. A positive imbalance makes Vzz more positive, but uneven p orbitals, which aren't counted, often outweigh it.", "The isomer shift is against Ir metal, from the density at the nucleus by a straight line that is fitted to the measured shifts of 7 sites. So few sites make the known error itself unsure, and five of them are complex ions, which we calculated in salts of our own choice."]}, "run_times": {"this_property": ["r²SCAN single point with electric field gradients (12 atoms, 864 k-points): 2.0 min on 4 vCPUs (Intel Xeon).", "r²SCAN single point with electric field gradients on a coarser k-mesh as a check (12 atoms, 500 k-points): 34 s on 4 vCPUs (Intel Xeon).", "r²SCAN single point (12 atoms, 500 k-points): 62 s on 4 vCPUs (Intel Xeon).", "Together these used 15 vCPU-minutes."]}}